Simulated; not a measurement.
{"formula": "La3Co3Zn", "space_group": "Cmcm", "property": "orbital make-up of the electronic states", "method": {"name": "r²SCAN, with Löwdin's projections of the states", "program": "our DFT code", "known_error": "In our tests on 61 crystals, our DFT code and VASP agreed within 0.05 eV on a centre and 1 point on a share nine times in ten, but another choice of orbitals often changes a share by 10 to 60% of itself, and typically moves a centre by 0.1 eV, or by 0.3 for an early metal's d and 0.7 for a metal's p."}, "notes": ["Our DFT code projects the states on free atoms' orbitals, made orthogonal by Löwdin's method, and our own script averages over energy, so counts and shares are approximate.", "A shell's centre is the mean energy of the middle 80% of its filled states, over all its element's atoms, and its marks are the means around their 10% and 90% points. Its count includes its share of the bonds, so a formally empty shell has one too.", "In our tests against measurement (in arXiv:1505.05245 and arXiv:2007.11150), r²SCAN put the d states of Zn and Cd 1.6 to 3.2 eV too high.", "Energies are from the Fermi level, and states are counted down to −12 eV, or −17 for La 5d and Zn 3d. A shell may have gaps between its marks, so its centre is a mean and needn't be a level. Weight in a distant band can pull a mark far out, and the centre too.", "Densities of states are of both spins, and are converged to about 5%, except beside narrow peaks and in dips. Those at the Fermi level are averaged over about 0.1 eV, so beside a steep edge they take in its tail.", "The rest of the states lies in shells that aren't named, such as most elements' outer s, or in no orbital, as between the atoms. Most metals' empty p shells aren't projected on, so their neighbours' counts and shares take in part of that weight.", "The d shell of La is wide enough to take in part of the neighbours' states, so its weight in the filled states and at the Fermi level can be too high.", "The f shell of La is empty in the free atom, so its count is mixed in from other states, and its weight in the filled states and at the Fermi level depends much on the projection.", "The remaining notes are on the crystal's structure and ground state.", "r²SCAN puts the magnetic metals Cr, Fe and Co too low in energy beside many of their compounds, so one that has been made can seem unstable, most of all where that element is among its competing phases.", "r²SCAN can give a metal moments that are too large, or that the real one lacks, and can choose the wrong order."], "caution": "The crystal's structure or ground state is in some doubt; see the notes after the results.", "values": {"filled_shells": {"La 5d": {"electrons_per_atom": 2.5, "centre_eV": -1.85, "lower_mark_eV": -4.3, "upper_mark_eV": -0.4}, "La 4f": {"electrons_per_atom": 0.2, "centre_eV": -1.36, "lower_mark_eV": -3.2, "upper_mark_eV": -0.3}, "Co 3d": {"electrons_per_atom": 7.8, "centre_eV": -2.09, "lower_mark_eV": -3.5, "upper_mark_eV": -0.8}, "Zn 3d": {"electrons_per_atom": 9.9, "centre_eV": -7.31, "lower_mark_eV": -7.4, "upper_mark_eV": -7.2}}, "states_at_the_fermi_level_per_eV_per_atom": 0.68, "mean_states_per_eV_per_atom_in_ranges_from_the_fermi_level": {"−1.5 to 0 eV": 1.09, "−0.3 to 0 eV": 0.63, "0 to 0.3 eV": 0.71, "0 to 1.5 eV": 1.19}, "shares_at_the_fermi_level_percent": {"La 5d": 44, "Co 3d": 30, "La 4f": 6, "the rest": 20}, "states_at_the_fermi_level_per_eV_per_atom_of_its_element": {"La 5d": 0.69, "La 4f": 0.089, "Co 3d": 0.48, "Zn 3d": 0.011}}, "structure": {"cell": {"a": 4.429, "b": 10.829, "c": 12.631}, "sites": [["La", "4c", 0, -0.0252, 0.25], ["La", "8f", 0, 0.2646, 0.1053], ["Co", "4c", 0, 0.6496, 0.25], ["Co", "8f", 0, 0.4388, 0.5822], ["Zn", "4a", 0, 0, 0]], "relaxed_in": "r²SCAN", "starting_structure": "a calculated one from the Alexandria database"}, "ground_state": {"method": "r²SCAN", "program": "our DFT code", "energy_above_hull_meV_per_atom": 77, "magnetic_order": "antiferromagnetic"}, "notes_on_the_results": {"notes": ["Within 1.5 eV of the Fermi level the density of states, per eV and atom and averaged over about 0.1 eV, is highest (1.55) at +1.05 eV. Within 1.5 eV of the Fermi level it is lowest (0.63) at −0.25 eV.", "The remaining notes are on the crystal's structure and ground state.", "The crystal's relaxation moved far from the starting structure."]}, "run_times": {"this_property": ["Our DFT code, r²SCAN single point with density of states (28 atoms, 96 k-points, 540-point k-mesh for the density of states, spin-polarised): 4.8 min on 16 vCPUs (AMD EPYC)."]}}